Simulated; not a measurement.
{"material": "amorphous Si₇₇H₁₂N₁₁ at 2.251 g/cm³", "nominal_atomic_percent": {"H": 12.0, "N": 11.0, "Si": 77.0}, "how_its_cells_were_made": "Learned potentials (NEPs) cooled 6 melts of about 109 atoms (starting temperature 3000 to 3300 K) at 7.3 to 440 K/ps, at the stated density. Of several coolings of each, the amorphous one of lowest energy was annealed by the learned potential PET-MAD. The amorphous ones were 5 from NEP89 and 1 from the NEP fitted to PBEsol. VASP, in r²SCAN+rVV10 without spin, then relaxed each glass's atoms at 0 K. Springs hindered gas molecules from forming while it was hot. The density is an input. So fast a quench leaves far more dangling bonds than a real film has, and the composition may really crystallise or unmix.", "cell": "Number 1 of 6. One cell's values scatter about the glass's.", "atoms_in_the_cell": {"H": 14, "N": 12, "Si": 86}, "structure": {"method": "A learned potential's quench, last relaxed in r²SCAN+rVV10 by our DFT code.", "cubic_cell_side_angstrom": 12.421, "positions_angstrom": {"H": [[2.66, 5.56, 1.93], [9.34, 11.32, 8.19], [2.88, 3.15, 0.76], [1.74, 1.05, 10.02], [4.27, 11.78, 1.16], [12.29, 6.14, 2.39], [0.7, 4.19, 0.93], [1.04, 7.19, 1.69], [10.43, 6.28, 1.08], [5.76, 9.66, 5.14], [4.91, 4.24, 0.82], [3.85, 0.22, 11.39], [4.61, 10.43, 12.12], [9.88, 4.2, 12.21]], "N": [[4.28, 10.73, 9.61], [4.15, 9.05, 6.86], [7.51, 0.51, 6.73], [0.85, 9.17, 11.02], [11.79, 10.53, 9.07], [1.89, 9.66, 8.33], [0.99, 8.0, 1.07], [10.02, 11.91, 5.73], [7.89, 10.16, 6.55], [8.03, 2.81, 10.22], [0.16, 11.48, 4.57], [7.67, 6.55, 5.28]], "Si": [[8.51, 1.91, 1.43], [5.51, 8.06, 7.31], [7.16, 10.08, 0.99], [1.75, 9.46, 1.69], [0.85, 7.6, 11.81], [9.09, 8.25, 8.93], [2.54, 8.44, 7.24], [3.69, 11.16, 11.19], [4.5, 3.11, 9.62], [12.25, 11.94, 8.06], [10.85, 6.35, 2.66], [11.38, 3.07, 7.12], [5.83, 0.04, 7.34], [3.91, 3.25, 3.79], [1.4, 10.4, 3.89], [0.05, 12.4, 0.07], [9.27, 1.59, 10.18], [9.99, 0.8, 4.53], [7.18, 11.28, 3.09], [11.56, 11.07, 5.92], [3.97, 1.67, 7.79], [6.39, 2.86, 11.0], [5.52, 4.24, 6.25], [7.21, 9.4, 8.02], [5.95, 6.45, 5.69], [4.62, 7.08, 3.83], [0.33, 4.62, 8.19], [10.36, 2.91, 0.37], [9.06, 3.7, 7.06], [3.01, 2.14, 1.92], [2.69, 6.33, 10.9], [2.21, 4.97, 6.91], [10.37, 11.35, 0.67], [0.72, 2.4, 5.62], [11.68, 6.11, 10.76], [12.27, 4.04, 4.12], [6.59, 1.21, 0.17], [9.17, 12.38, 2.5], [8.67, 11.65, 6.72], [4.26, 10.77, 6.4], [2.74, 4.0, 11.15], [4.78, 0.71, 1.56], [3.02, 10.98, 8.41], [3.73, 11.06, 4.11], [5.47, 8.51, 0.89], [8.05, 3.69, 2.92], [6.46, 7.1, 2.43], [5.91, 4.83, 12.28], [0.48, 4.0, 10.45], [3.11, 5.41, 3.36], [6.3, 2.86, 4.42], [0.54, 9.21, 9.29], [5.97, 4.65, 8.54], [9.23, 11.86, 11.09], [10.0, 4.65, 4.0], [3.28, 3.12, 6.07], [9.28, 6.31, 10.4], [8.07, 1.92, 5.74], [12.27, 3.31, 1.8], [7.56, 5.41, 1.38], [6.99, 11.55, 11.51], [1.35, 5.88, 4.82], [8.21, 4.28, 9.21], [9.38, 9.18, 1.19], [0.84, 1.2, 1.98], [6.0, 11.08, 9.32], [9.07, 6.9, 0.27], [7.24, 9.79, 4.94], [1.51, 10.54, 11.95], [4.93, 6.9, 11.52], [12.2, 6.96, 8.6], [7.95, 7.8, 4.08], [10.12, 10.37, 9.46], [3.95, 9.1, 2.67], [1.96, 0.56, 8.62], [10.11, 8.4, 3.4], [12.38, 0.76, 4.13], [1.17, 8.28, 5.23], [5.21, 6.75, 9.16], [9.08, 5.71, 5.89], [5.45, 0.35, 3.73], [10.36, 7.34, 7.15], [11.04, 1.46, 8.76], [11.74, 1.92, 11.06], [2.94, 6.53, 8.5], [11.3, 8.78, 5.53]]}}, "density": {"method": "It's an input.", "g_per_cm3": 2.25}, "pressure": {"method": "The static pressure at that density, in r²SCAN+rVV10 by our DFT code.", "known_error": "It was within 1.5 GPa of VASP's in 19 films. It depends on the quench, and isn't a prediction of a deposited film's stress.", "gpa": -1.6}, "thermal_conductivity": {"method": "Calculated by the harmonic theory of Allen and Feldman, in r²SCAN+rVV10 without spin, by our plane-wave PAW DFT code. That relaxed the cell's atoms again at its volume, to 0.003 eV/Å, and found its force constants by perturbation theory, at 500 eV and the k-point (¼, ¼, ¼). They were interpolated to 4×4×4 wavevectors. The long-ranged forces of the Born charges are left out in this cell, where the filled and empty levels at that k-point, which may be a defect's, lie within 0.5 eV, and the levels there are smeared by 0.05 eV. A mode's diffusivity sums its couplings to the others by the heat flux, and we gave that sum's delta function a Gaussian's standard deviation of 1.1 meV, which is four spacings of the lower half of the modes. The modes have Bose–Einstein statistics, and the structure is frozen at every temperature. Anharmonicity, the long free paths of sound waves, any electrons' heat and a film's interfaces are left out.", "known_error": "It failed its check, and can read far too low. For 17 films of silicon nitride, silicon and carbon at room temperature, it gave a median 0.7 of the measured value, and 0.4 to 1.0 for eight in ten. It told them apart no better than one constant does. Hydrogenated silicon came out at a third of the measured value, and a bulk diamond-like carbon at under a tenth. Three carbon films read 0.8 to 1.5 at room temperature, and 0.4 to 0.9 at 100 K.", "cautions": ["Some of these results are doubtful; see the notes after them."], "at_300_k_w_per_m_k": 0.696, "along_x_y_and_z_at_300_k_w_per_m_k": [0.687, 0.674, 0.729], "by_temperature_w_per_m_k": {"100 K": 0.421, "150 K": 0.552, "200 K": 0.625, "250 K": 0.669, "300 K": 0.696, "400 K": 0.727, "500 K": 0.742, "600 K": 0.751}, "notes_on_the_results": {"cautions": ["In this cell, halving or doubling the Gaussian changes the value at 100 K by 13%."]}}, "run_times": ["r²SCAN+rVV10 relaxation, perturbation theory and Allen–Feldman sums in our DFT code (112 atoms): 1,586 s on 16 vCPUs (AMD EPYC)."]}